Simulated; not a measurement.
{"formula": "InGa7N8", "space_group": "Cm", "property": "point defect", "of": {"defect": "O on N's site", "site": ["N", "2a", 0.2747, 0, 0.6686]}, "method": {"name": "r²SCAN supercell at one k-point, searched from several starting structures in PBEsol, corrected for its size, and set against HSE06's band edges", "program": "VASP 6.6.1, with our DFT code for the band edges and the permittivity, and pydefect 0.10.1 for the correction", "known_error": "Twenty donors' levels were 0.15 eV from measured ones on average, but the seven deeper than 0.1 eV were 0.4 off and the worst 1.4; formation energies were 0.5 eV off for Schottky and Frenkel pairs, nearly all in halides, and a like calculation of neutral oxygen vacancies was 0.8 eV off."}, "notes": ["A DX centre isn't ruled out, since the search has missed that deep state of charge −1 in other such donors. Only the nearest neighbours are listed, so longer bonds may be left out. HSE06 often makes so wide a gap too narrow, by a few tenths of an eV or, in the widest, by over 2 eV, so levels may lie further from one edge or both than is given, and one just inside the true gap may be missed. The edges' error also passes into the formation energies of charged states, and of those with a shallow or localised carrier.", "The remaining notes are on the crystal's structure and ground state.", "The gap in r²SCAN is typically 20 to 30% too narrow, by our tests."], "caution": "Some of these results are doubtful; see the notes after them.", "values": {"host_band_gap_eV": 2.69, "stable_charges": [1, 0], "transition_levels": [{"charges": "+1/0", "above_valence_band_eV": 2.67, "below_conduction_band_eV": 0.02, "kind": "shallow donor"}], "formation_energy_with_fermi_level_at_valence_band_top_eV": {"+1": -1.14, "0": 1.53}, "formation_energy_with_fermi_level_in_mid_gap_eV": 0.21, "growth_for_these_energies": {"chemical_potentials_from_elements_at_0_K_eV": {"O": -3.09, "N": -0.2}, "in_equilibrium_with": ["the phases into which the crystal would decompose, in its place", "elemental In", "solid GaN from the Materials Project", "solid InO from Alexandria"]}}, "structure": {"cell": {"a": 10.509, "b": 6.455, "c": 7.669, "beta": 133.15}, "sites": [["In", "2a", 0, 0, 0], ["Ga", "2a", 0.0865, 0, 0.6668], ["Ga", "2a", 0.501, 0, 0.0054], ["Ga", "2a", 0.578, 0, 0.6665], ["Ga", "4b", 0.2498, 0.2524, 0.5026], ["Ga", "4b", 0.3363, 0.2496, 0.1729], ["N", "2a", 0.2018, 0, 0.0009], ["N", "2a", 0.2747, 0, 0.6686], ["N", "2a", 0.69, 0, 0.0039], ["N", "2a", 0.7544, 0, 0.6489], ["N", "4b", 0.0246, 0.2636, 0.1807], ["N", "4b", 0.4376, 0.2522, 0.5038]], "relaxed_in": "r²SCAN", "starting_structure": "an ordered model of a disordered alloy, made by putting other elements into a structure from the Materials Project or the Crystallography Open Database and relaxing it with the learned potential PET-OMat"}, "ground_state": {"method": "r²SCAN", "program": "our DFT code", "energy_above_hull_meV_per_atom": 30, "magnetic_order": "none"}, "notes_on_the_results": {"notes": ["Charges from +1 to −1 were calculated, in a supercell of 64 atoms whose images lie 10.0 Å apart. There, at one mean-value k-point, away from Γ, VASP relaxed eleven defect structures with PBEsol, and then, with r²SCAN, the best at each charge that the defect held. A relaxation stops, often at its first step in the second functional, once it is predicted to gain under 4 meV more in the first or 8 meV in the second, and that gain is counted. One that runs out of steps may have up to 50 meV left. The size correction (after Kumagai and Oba) uses a static permittivity of 10.0 to 11.0 by axis. Of three sites it is on the one that is lowest at a charge of +1, by 0.00 and 0.01 eV in PBEsol. Its other charges were started only there, and on another site its levels may differ. Of the six sites that N has, only three were calculated.", "Aligned by the mean electrostatic potential, HSE06's valence-band top lies 0.55 eV below r²SCAN's, and its conduction-band bottom 0.28 eV above r²SCAN's, whose gap is 1.87 eV with the supercell's settings. Unless it is said below, a deep level stays put while those edges move, so its depth changes by that edge's shift.", "The level (+1/0) is shallow: no deeper state of its electron was found by a search that began in PBEsol, and a hydrogen-like model with a calculated band mass of 0.17 free-electron masses binds it by roughly 0.022 eV.", "At a charge of +1, it has 4 Ga at 2.06 Å, where N had 4 Ga at 1.97 Å.", "By these energies the crystal can't form from N₂ at 1000 K and 1 bar (−1.03 eV for N), so, of the growths that its competing phases allow, the one that needs the least of that gas is taken, whether or not it is the best. These energies put the crystal 30 meV per atom above its competing phases of other formulas, which is within the functional's error, so it is taken as level with them, which narrows the chemical potentials' range or fixes them.", "With the Fermi level at the valence-band top, the formation energy is 6.00 eV at a charge of −1. By these runs that charge is never stable, and in a larger cell the defect may not keep it.", "With the Fermi level less than 1.14 eV above the valence-band top its energy is below zero, so it would form until it had pushed the Fermi level back."]}, "run_times": {"this_property": ["Our DFT code, r²SCAN single point (16 atoms, 45 k-points): 10 s on 4 vCPUs (AMD EPYC).", "Our DFT code, HSE06 single point (16 atoms, 45 k-points): 62 s on 16 vCPUs (AMD EPYC).", "Our DFT code, r²SCAN single point with band energies (16 atoms, 100 k-points, bands at 4 k-points): 15 s on 4 vCPUs (AMD EPYC).", "Our DFT code, r²SCAN DFPT Γ-point phonons, permittivity and Born charges with their ground state (16 atoms, 96 k-points, 336-point k-mesh for the density and further k-points of its own for the field's response): 2.1 min on 16 vCPUs (AMD EPYC).", "pydefect, finite-size charge corrections, 10 runs: 2 to 3 s each on 4 vCPUs, summing to 21 s.", "Its runs, timed or not, include those on the perfect crystal, and any on an element, but not those behind its hull of competing phases."]}}